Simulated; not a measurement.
{"formula": "GeAsP", "space_group": "P1", "property": "spin–orbit splittings at the band edges", "method": {"name": "r²SCAN with spin–orbit coupling", "program": "dft", "known_error": "In our tests on 11 semiconductors with no atom heavier than tellurium, r²SCAN's split-off energies were typically 5% under the measured ones (in Carrier and Wei, arXiv:cond-mat/0403409), while its gaps are usually too narrow, and its spin splittings have had only one test against measurement (Sakano et al., arXiv:1205.3005)."}, "notes": ["The bands, and so the gap, were made self-consistent with spin–orbit coupling, with no atom moved.", "Coordinates of k are in the reciprocal axes of the conventional cell."], "caution": "The crystal's structure or ground state is in some doubt; see the notes after the results.", "structure": {"cell": {"a": 4.947, "b": 5.004, "c": 6.799, "alpha": 108.84, "beta": 111.15, "gamma": 91.57}, "sites": [["Ge", "1a", 0, 0, 0], ["Ge", "1a", 0.4585, 0.9395, 0.2764], ["As", "1a", 0.6772, 0.6369, 0.0383], ["As", "1a", 0.7731, 0.404, 0.5386], ["P", "1a", 0.4118, 0.7076, 0.5156], ["P", "1a", 0.9799, 0.4349, 0.2819]], "relaxed_in": "r²SCAN+rVV10", "starting_structure": "a calculated one from the Alexandria database"}, "values": {"r²SCAN_gap_without_the_coupling_eV": 1.03, "r²SCAN_gap_with_the_coupling_eV": 1.01, "valence_top_at": "near k = (0.03, −0.05, 0.01)", "conduction_bottom_at": "near k = (0.19, 0.14, −0.65)", "valence_spin_splitting_meV": 19, "valence_spin_splitting_coefficient_α_eV_Å": 0.18, "conduction_spin_splitting_meV": 28}, "ground_state": {"method": "r²SCAN+rVV10", "program": "dft", "energy_above_hull_meV_per_atom": 132, "magnetic_order": "none"}, "notes_on_the_results": {"notes": ["Without the coupling, neither edge is a threefold level that lies clear of the other bands, so no split-off energy is given.", "Spins at the valence edge: the band's two branches lie 19 meV apart. The edge lies 0.075 Å⁻¹ from Γ, where time reversal makes them meet, and 5.6 meV higher than the band there. Near Γ they part by 2αk, with a linear coefficient α of 0.18 eV Å roughly along [2 3 −1], 0.13 roughly along [3 −1 1], and next to nothing at right angles to both. The spins turn the opposite way to k as k goes round the point, in Dresselhaus's pattern. Their component along any one axis makes up at most 65% of their squared length, with each direction of k weighted by its splitting squared. Rashba's pattern makes up 8% of the spins' squared length, with the same weights.", "Spins at the conduction edge: the band's two branches lie 28 meV apart, with their spins roughly along [2 −2 1]. The edge is a valley away from the k-points at which time reversal makes them meet, so it has no linear coefficient. Of such points the band comes nearest to the edge at the zone-boundary point k = (0.5, 0, −0.5), 309 meV higher, near which its branches part by 2αk, with α of 0.11 eV Å roughly along [1 −3 1], 0.06 roughly along [3 −1 −1], and next to nothing at right angles to both.", "The remaining notes are on the crystal's structure and ground state.", "At its size, the gap in r²SCAN+rVV10 is typically 20 to 40% too narrow, by our tests, and can be under half the real one."]}, "run_times": {"this_property": ["r²SCAN single point, 2 runs (6 atoms): 9 s (72 k-points) and 28 s (300 k-points) on 4 vCPUs (Intel Xeon).", "r²SCAN single point with band energies (6 atoms, 72 k-points, bands at 260 k-points): 5 s on 16 vCPUs (AMD EPYC).", "r²SCAN single point with band energies, 2 runs (6 atoms, 72 k-points): 13 s (bands at 30 k-points) and 16 s (bands at 82 k-points) on 4 vCPUs (Intel Xeon).", "r²SCAN+SOC single point with band energies (6 atoms, 72 k-points, with a search for the band edges over many further k-points): 51 s on 16 vCPUs (Intel Xeon).", "Together these used 19 vCPU-minutes."]}}